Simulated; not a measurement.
{"formula": "Ba4WN4Cl2", "space_group": "P2_1/m", "property": "orbital make-up of the electronic states", "method": {"name": "r²SCAN+rVV10, with Löwdin's projections of the states", "program": "our DFT code", "known_error": "In our tests on 61 crystals, our DFT code and VASP agreed within 0.05 eV on a centre and 1 point on a share nine times in ten, but another choice of orbitals often changes a share by 10 to 60% of itself, and typically moves a centre by 0.1 eV, or by 0.3 for an early metal's d and 0.7 for a metal's p."}, "notes": ["Our DFT code projects the states on free atoms' orbitals, made orthogonal by Löwdin's method, and our own script averages over energy, so counts and shares are approximate.", "A shell's centre is the mean energy of the middle 80% of its filled states, over all its element's atoms, and its marks are the means around their 10% and 90% points. Its count includes its share of the bonds, so a formally empty shell has one too.", "What a shell has below the lowest energy that is counted, as in the 2s bands of N, O and F, is left out, so its count can be short.", "Energies are from the valence-band top, and states are counted down to −12 eV, or −17 for Ba 5p. A shell may have gaps between its marks, so its centre is a mean and needn't be a level. Weight in a distant band can pull a mark far out, and the centre too.", "The shares of the highest filled and the lowest empty state are means over any states that are degenerate with them. Those within 0.3 eV can differ, since a flatter band nearby can outweigh that state.", "The rest of the states lies in shells that aren't named, such as most elements' outer s, or in no orbital, as between the atoms. At the lowest empty state it is so large that the named shells are a poor description. Most metals' empty p shells aren't projected on, so their neighbours' counts and shares take in part of that weight.", "The empty d shell of Ba is projected on for the shares, and not for the counts.", "The d shell of Ba is wide enough to take in part of the neighbours' states, so its weight in the filled states can be too high.", "These states are calculated without spin–orbit coupling, which would split Ba 5p and W 5d.", "The remaining notes are on the crystal's structure and ground state.", "The gap in r²SCAN+rVV10 is typically 20 to 30% too narrow, by our tests."], "values": {"filled_shells": {"Ba 5p": {"electrons_per_atom": 6.0, "centre_eV": -12.15, "lower_mark_eV": -13.4, "upper_mark_eV": -11.1}, "W 5d": {"electrons_per_atom": 3.9, "centre_eV": -2.87, "lower_mark_eV": -7.1, "upper_mark_eV": -2.6}, "N 2p": {"electrons_per_atom": 4.4, "centre_eV": -1.5, "lower_mark_eV": -3.0, "upper_mark_eV": -0.3}, "Cl 3p": {"electrons_per_atom": 5.7, "centre_eV": -4.08, "lower_mark_eV": -4.4, "upper_mark_eV": -3.7}}, "shares_within_0.3_eV_of_the_valence_band_top_percent": {"N 2p": 86, "Ba 5d": 9, "Cl 3p": 1, "the rest": 4}, "shares_within_0.3_eV_of_the_conduction_band_bottom_percent": {"Ba 5d": 53, "W 5d": 5, "N 2p": 4, "Cl 3p": 2, "the rest": 36}, "shares_of_the_highest_filled_state_percent": {"N 2p": 90, "Ba 5d": 4, "the rest": 5}, "shares_of_the_lowest_empty_state_percent": {"Ba 5d": 18, "W 5d": 2, "N 2p": 2, "Cl 3p": 1, "the rest": 77}}, "structure": {"cell": {"a": 8.435, "b": 6.151, "c": 10.679, "beta": 100.16}, "sites": [["Ba", "2e", -0.0021, 0.25, 0.3682], ["Ba", "2e", 0.2891, 0.25, 0.7105], ["Ba", "2e", 0.4411, 0.25, 0.3798], ["Ba", "2e", 0.8126, 0.25, 0.913], ["W", "2e", 0.7759, 0.25, 0.6007], ["N", "2e", 0.6109, 0.25, 0.6966], ["N", "2e", 0.9674, 0.25, 0.7171], ["N", "4f", 0.2398, 0.5026, 0.5028], ["Cl", "2e", 0.1614, 0.25, 0.1026], ["Cl", "2e", 0.6584, 0.25, 0.1613]], "relaxed_in": "r²SCAN+rVV10", "starting_structure": "a calculated one from the Materials Project"}, "ground_state": {"method": "r²SCAN+rVV10", "program": "our DFT code", "energy_above_hull_meV_per_atom": 0, "magnetic_order": "none"}, "notes_on_the_results": {"notes": ["The highest energy at which Ba 5p holds most of the states is −10.90 eV, and the next band begins 6.25 eV above that."]}, "run_times": {"this_property": ["Our DFT code, r²SCAN+rVV10 single point with density of states, 2 runs (22 atoms, 36 k-points, 378-point k-mesh for the density of states): 40 to 59 s each on 16 vCPUs (AMD EPYC).", "Of these, the runs added for the analysis of the shells (methods run: r²SCAN+rVV10) used 11 vCPU-minutes.", "Of these, the runs added for the analysis of the band edges (methods run: r²SCAN+rVV10) used 16 vCPU-minutes.", "A calculation may also rest on runs that weren't added for it."]}}